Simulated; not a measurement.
{"formula": "C20H40CuN6O8", "space_group": "P-1", "property": "effective masses", "method": {"name": "r²SCAN+rVV10 without spin–orbit coupling or phonons, as the bare bands' conductivity masses, averaged over each edge's carriers at 300 K", "program": "The DFT code and BoltzTraP2 26.3.1"}, "notes": ["A carrier's mass is the harmonic mean over directions.", "The distance to the next band is the least at one k-point, among the states within 0.1 eV of the edge.", "A density-of-states mass is that of one band with both spins which would hold as many carriers.", "The moments are held in their order, which a real crystal may have lost at 300 K. Another order, even of nearly the same energy, can halve or double a heavy mass.", "Values are capped at 50 mₑ. A heavier mass is only rough, and the interpolation's noise can make it far too light.", "Coordinates of k are in the reciprocal axes of the conventional cell.", "The remaining notes are on the crystal's structure and ground state.", "r²SCAN binds monovalent Cu in oxides too weakly against divalent Cu and the metal, by about 0.1 eV for each Cu atom in our test against measurement. So it makes Cu₂O unstable against CuO and Cu, though the real one is stable.", "Without a U, the gap in r²SCAN+rVV10 of a compound with moments on an open d shell can be several times too narrow.", "r²SCAN+rVV10 can choose the wrong magnetic order, or give one to a crystal that really has none."], "caution": "Some of these results are doubtful; see the notes after them.", "values": {"electron_mass_mₑ": 24, "electron_masses_by_direction_mₑ": {"at 9° from b": 11, "at 9° from the normal to the bc plane": 34, "normal to the ab plane": "over 50"}, "electron_density_of_states_mass_mₑ": 7.0, "effective_density_of_conduction_states_at_300_K_per_cm3": 4.6e+20, "conduction_bottom_at": "zone-boundary point k = (0.5, 0.5, 0)", "distance_to_the_next_conduction_band_of_its_spin_eV": 0.76, "distance_to_the_conduction_bottom_of_the_other_spin_eV": 0.8, "hole_mass_mₑ": 12, "hole_masses_by_direction_mₑ": {"along b": 4.9, "normal to the bc plane": 25, "normal to the ab plane": "over 50"}, "hole_density_of_states_mass_mₑ": 5.3, "effective_density_of_valence_states_at_300_K_per_cm3": 3e+20, "valence_top_at": "Γ", "distance_to_the_next_valence_band_of_its_spin_eV": 0.7, "distance_to_the_valence_top_of_the_other_spin_eV": 0.23}, "structure": {"cell": {"a": 6.025, "b": 8.441, "c": 13.17, "alpha": 73.23, "beta": 83.9, "gamma": 70.43}, "sites": [["N", "2i", 0.0393, 0.2339, 0.9839], ["N", "2i", 0.3339, 0.8596, 0.0503], ["N", "2i", 0.4836, 0.3056, 0.6253], ["H", "2i", -0.0552, 0.8569, 0.4345], ["H", "2i", 0.0684, 0.9147, 0.8006], ["H", "2i", 0.0982, 0.5383, 0.7651], ["H", "2i", 0.129, 0.2286, 0.047], ["H", "2i", 0.1259, 0.2718, 0.9143], ["H", "2i", 0.1181, 0.8016, 0.6124], ["H", "2i", 0.1936, 0.503, 0.0526], ["H", "2i", 0.2019, 0.3878, 0.5258], ["H", "2i", 0.2719, 0.3803, 0.7234], ["H", "2i", 0.2094, 0.7846, 0.2879], ["H", "2i", 0.2817, 0.9725, 0.815], ["H", "2i", 0.2741, 0.6534, 0.942], ["H", "2i", 0.2569, 0.6627, 0.1721], ["H", "2i", 0.2387, 0.4164, 0.3348], ["H", "2i", 0.2876, 0.0977, 0.401], ["H", "2i", 0.3808, 0.9073, 0.1047], ["H", "2i", 0.4457, 0.8694, 0.9866], ["H", "2i", 0.4296, 0.9525, 0.6587], ["H", "2i", 0.5222, 0.5873, 0.103], ["H", "2i", 0.4789, 0.6332, 0.7252], ["Cu", "1a", 0, 0, 0], ["C", "2i", 0.1331, 0.8026, 0.4475], ["C", "2i", 0.1982, 0.6373, 0.0221], ["C", "2i", 0.2293, 0.7739, 0.5449], ["C", "2i", 0.2833, 0.1647, 0.2316], ["C", "2i", 0.2826, 0.7616, 0.3645], ["C", "2i", 0.3413, 0.6761, 0.0941], ["C", "2i", 0.3926, 0.3315, 0.5315], ["C", "2i", 0.3953, 0.1448, 0.3346], ["C", "2i", 0.414, 0.3188, 0.3414], ["C", "2i", 0.4732, 0.7063, 0.5565], ["O", "2i", 0.0639, 0.2385, 0.2216], ["O", "2i", 0.1089, 0.011, 0.812], ["O", "2i", 0.1518, 0.4121, 0.7775], ["O", "2i", 0.4162, 0.1079, 0.1599]], "relaxed_in": "r²SCAN+rVV10", "starting_structure": "a measured one from the Crystallography Open Database"}, "ground_state": {"method": "r²SCAN+rVV10", "program": "dft", "energy_above_hull_meV_per_atom": 113, "magnetic_order": "ferromagnetic", "kind_of_order_is_decided_in_this_method": false}, "notes_on_the_results": {"notes": ["Electrons, whose edge lies at the zone-boundary point k = (0.5, 0.5, 0): 10.7 mₑ at 9° from b, 33.7 at 9° from the normal to the bc plane and over 100000 normal to the ab plane, with a harmonic mean of 24.3. Their density-of-states mass, that of one band with both spins which would hold as many carriers as all their valleys do, is 6.96 mₑ. At the edge's own wavevector, the next band of its spin lies 0.92 eV higher. Among the states within 0.1 eV of the edge, that vertical distance falls to about 0.76 eV. The other spin's edge lies about 0.80 eV higher.", "Holes, whose edge lies at Γ: 4.91 mₑ along b, 24.7 normal to the bc plane and over 100000 normal to the ab plane, with a harmonic mean of 12.3. Their density-of-states mass, that of one band with both spins which would hold as many carriers as all their valleys do, is 5.27 mₑ. At the edge's own wavevector, the next band of its spin lies 0.79 eV lower. Among the states within 0.1 eV of the edge, that vertical distance falls to about 0.70 eV. The other spin's edge lies about 0.23 eV lower.", "HSE06 puts the conduction bottom at zone-boundary point k = (0.5, 0.5, 0.5), so the electrons' masses may differ from these.", "The gap of these bands, 1.81 eV, is well under HSE06's, 4.04, but HSE06 can overstate the gaps of such compounds, so either may be the nearer.", "The remaining notes are on the crystal's structure and ground state.", "Its volume ends 8% smaller than in the measured structure from which it began. The calculation leaves out thermal and zero-point expansion.", "The magnetic order is undecided, since the lowest states are too close to rank with confidence.", "The gap depends on the order: in r²SCAN+rVV10 and on the same k-points, another state, with opposed spins and no net moment, has a gap that is 0.09 eV wider."], "on_the_method": {"known_error": "We have no test on magnets or on crystals of molecules or on bands as narrow as its electrons' and holes', whose masses depend strongly on the functional, and whose real carriers often hop as small polarons."}}, "run_times": {"this_property": ["r²SCAN+rVV10 single point with band energies, 5 runs (75 atoms, 90 k-points, spin-polarised): from 51 s (bands at 1 k-point) to 2.8 min (bands at 53 k-points) on 16 vCPUs, summing to 9.9 min.", "BoltzTraP2, band interpolation and Boltzmann transport (75 atoms, 3 bands, 146 irreducible k-points): 2 s on 4 vCPUs (AMD EPYC).", "Together these used 2.7 vCPU-hours."]}}